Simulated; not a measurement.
{"material": "W(110) on VN(001) (rock salt structure)", "family": "metal films on conducting carbides and nitrides", "design": {"metal": "W(110)", "substrate": "VN(001)"}, "interface": "W(110) on VN(001) (rock salt structure)", "metal_structure": "bcc", "model": "A clean film on a clean face, at 0 K. It is strained to a common cell with at least six of its atoms to a layer, and never to a smaller one or a multiple of that, even where the two lattices match, so it usually meets the face at many different sites. The work of adhesion is the work to part them, or twice the metal's surface energy if that is less. The contact angle follows from it by the Young–Dupré equation.", "method": "r²SCAN+rVV10 with PAW at 450 eV, in the DFT code. The learned potential PET-MAD searched for the face's reconstruction and the film's placing, and DFT relaxed the lowest that it found, with the ceramic's lower half held and the film's outer layers rigid. There is no dipole correction. Each material's crystal and surface energy, and an insulator's band edges, were calculated once beforehand, and aren't among this design's timed runs.", "check_against_measurements": {"summary": "The work of adhesion was compared with published wetting, mostly read at second hand (Samsonov 1980, Xiao 1996, Nicholas 1998, Frage 2002, and others). Nearly all is of liquid drops, whose works were divided by 0.78, the median ratio of the liquids' measured tensions to the calculated surface energies. Only six pairs on these crystals were scored, too few for a verdict. Changes between Ag, Cu, Co and Ni on TiN were 0.89 J/m² off, against 1.68 for predicting none. The one change of substrate was 2.7 J/m² off, against a single doubtful angle for Co on ZrN, so the least change is supported only for a change of metal. On TiN and TiC, Ag, Cu, Co and Sn came out 0.5 to 1.2 J/m² too high. Pairs that reacted in the laboratory or were disputed were left out, though some are allowed here, such as Co on TiC. The angle was not scored, and the height is unchecked. Those six are all on the rock salt structure. Two that were found later, Cu on Mo₂C and Ag on Ti₂SnC, were missed by 0.1 and 0.2 J/m². The second was calculated to wet fully, so its value is just twice silver's surface energy. The other structures are unchecked, as are films of Sb, Bi and compounds.", "properties": {"work of adhesion": {"bar": "missed, with an error in a change of 1.30 J/m² where at most 0.45 was allowed, on 4 independent changes where 8 were needed", "least_change_taken_as_resolved": "1.5 J/m²"}}}, "work_of_adhesion_J_per_m2": 3.08, "work_to_part_J_per_m2": 3.08, "work_to_part_before_sides_relax_J_per_m2": 3.86, "work_to_part_by_PET_MAD_J_per_m2": 2.27, "given_back_as_sides_relax_J_per_m2": {"film": 0.23, "ceramic": 0.56}, "contact_angle_degrees": 102, "metal_surface_energy_J_per_m2": 3.91, "ceramic_surface_energy_mean_of_both_faces_J_per_m2": 1.33, "first_layer_above_highest_ceramic_atom_angstrom": 1.92, "first_layer_to_nearest_ceramic_atom": {"W–V": {"least_angstrom": 2.55, "mean_angstrom": 2.71, "film_atoms": 12, "film_atoms_near_the_least": 10, "near_means_within_angstrom": 0.35}, "W–N": {"least_angstrom": 2.07, "mean_angstrom": 2.41, "film_atoms": 12, "film_atoms_near_the_least": 6, "near_means_within_angstrom": 0.35}}, "in_the_top_angstrom_of_a_cell_of_the_bare_face": "1 N and 1 V", "area_angstrom2": 83.8, "film_principal_strains": [0.0053, -0.0175], "angle_as_laid_between_film_shortest_in_plane_bond_and_face_shortest_repeat_degrees": 26.6, "k_mesh": [3, 3, 1], "structure_relaxed_by_PET_MAD": {"cell_angstrom": [[-5.788, 5.788, 0.0], [-8.682, -5.788, 0.0], [0.0, 0.0, 26.39]], "elements": ["V", "V", "V", "V", "V", "V", "V", "V", "V", "V", "N", "N", "N", "N", "N", "N", "N", "N", "N", "N", "V", "V", "V", "V", "V", "V", "V", "V", "V", "V", "N", "N", "N", "N", "N", "N", "N", "N", "N", "N", "V", "V", "V", "V", "V", "V", "V", "V", "V", "V", "N", "N", "N", "N", "N", "N", "N", "N", "N", "N", "V", "V", "V", "V", "V", "V", "V", "V", "V", "V", "N", "N", "N", "N", "N", "N", "N", "N", "N", "N", "W", "W", "W", "W", "W", "W", "W", "W", "W", "W", "W", "W", "W", "W", "W", "W", "W", "W", "W", "W", "W", "W", "W", "W", "W", "W", "W", "W", "W", "W", "W", "W", "W", "W", "W", "W", "W", "W", "W", "W", "W", "W", "W", "W", "W", "W", "W", "W"], "positions_angstrom": [[-10.115, 1.445, 5.735], [-7.221, -1.449, 5.735], [-7.221, 1.445, 5.735], [-7.221, 4.339, 5.735], [-4.327, -1.449, 5.735], [-4.327, 1.445, 5.735], [-13.009, -1.449, 5.735], [-10.115, -4.343, 5.735], [-10.115, -1.449, 5.735], [-7.221, -4.343, 5.735], [-5.777, -2.895, 5.5], [-8.671, -0.001, 5.5], [-8.671, 2.893, 5.5], [-2.883, -0.001, 5.5], [-5.777, -0.001, 5.5], [-5.777, 2.893, 5.5], [-14.459, -0.001, 5.5], [-11.565, -2.895, 5.5], [-11.565, -0.001, 5.5], [-8.671, -2.895, 5.5], [-11.576, 0.0, 7.63], [-8.682, -2.894, 7.63], [-8.682, 0.0, 7.63], [-8.682, 2.894, 7.63], [-5.788, -2.894, 7.63], [-5.788, 0.0, 7.63], [-5.788, 2.894, 7.63], [-2.894, 0.0, 7.63], [-2.894, 2.894, 7.63], [0.0, 0.0, 7.63], [-10.129, 1.447, 7.63], [-7.235, -1.447, 7.63], [-7.235, 1.447, 7.63], [-7.235, 4.341, 7.63], [-4.341, -1.447, 7.63], [-4.341, 1.447, 7.63], [-4.341, 4.341, 7.63], [-1.447, 1.447, 7.63], [-10.129, -1.447, 7.63], [-7.235, -4.341, 7.63], [-10.13, 1.548, 9.873], [-7.234, -1.406, 9.948], [-7.167, 1.416, 9.871], [-7.256, 4.508, 9.633], [-4.345, -1.502, 9.937], [-4.391, 1.46, 9.951], [-4.169, 4.31, 9.612], [-1.408, 1.42, 10.032], [-10.251, -1.431, 9.622], [-7.332, -4.322, 10.014], [-5.844, -2.894, 9.735], [-8.687, 0.022, 9.68], [-8.646, 2.909, 9.671], [-2.929, 0.032, 9.773], [-5.752, -0.019, 9.719], [-5.774, 2.916, 9.679], [0.04, 0.009, 9.707], [-2.865, 2.813, 9.736], [-11.587, 0.09, 9.7], [-8.694, -2.879, 9.755], [-11.676, -0.109, 11.742], [-8.583, -2.834, 11.849], [-8.697, 0.053, 11.701], [-8.66, 2.872, 11.694], [-5.579, -2.864, 11.761], [-5.978, 0.018, 11.755], [-5.652, 2.948, 11.719], [-3.028, 0.006, 11.882], [-11.415, -2.793, 11.822], [-8.903, -5.849, 11.766], [-10.152, 1.388, 11.889], [-7.233, -1.459, 12.089], [-7.21, 1.538, 11.89], [-7.262, 4.296, 11.557], [-4.331, -1.413, 12.077], [-4.328, 1.526, 11.955], [-13.029, -1.443, 11.561], [-10.126, -4.326, 12.19], [-10.091, -1.385, 11.552], [-7.27, -4.446, 11.964], [-7.14, 1.712, 13.977], [-9.073, 3.715, 14.181], [-10.221, 1.234, 13.976], [-11.467, -1.195, 14.263], [-10.913, 5.545, 14.261], [-12.234, 3.202, 14.251], [-13.297, 0.783, 14.036], [-14.579, -1.644, 14.251], [-14.076, 5.027, 14.189], [-15.425, 2.678, 14.215], [-16.404, 0.282, 14.212], [-18.531, 2.175, 14.075], [-5.556, 1.951, 16.399], [-7.47, 3.872, 16.392], [-8.682, 1.476, 16.365], [-9.891, -0.921, 16.399], [-9.403, 5.83, 16.421], [-10.6, 3.377, 16.403], [-11.808, 1.0, 16.395], [-13.026, -1.417, 16.391], [-12.55, 5.361, 16.408], [-13.745, 2.905, 16.418], [-14.938, 0.524, 16.43], [-16.895, 2.427, 16.433], [-7.114, 1.718, 18.654], [-9.044, 3.647, 18.654], [-10.25, 1.235, 18.654], [-11.455, -1.176, 18.654], [-10.973, 5.576, 18.654], [-12.179, 3.165, 18.654], [-13.385, 0.753, 18.654], [-14.59, -1.659, 18.654], [-14.108, 5.094, 18.654], [-15.314, 2.682, 18.654], [-16.52, 0.271, 18.654], [-18.449, 2.2, 18.654], [-5.547, 1.959, 20.89], [-7.476, 3.888, 20.89], [-8.682, 1.477, 20.89], [-9.888, -0.935, 20.89], [-9.405, 5.818, 20.89], [-10.611, 3.406, 20.89], [-11.817, 0.994, 20.89], [-13.023, -1.417, 20.89], [-12.541, 5.335, 20.89], [-13.746, 2.924, 20.89], [-14.952, 0.512, 20.89], [-16.882, 2.441, 20.89]]}, "structure_relaxed_by_DFT": {"cell_angstrom": [[-5.788, 5.788, 0.0], [-8.682, -5.788, 0.0], [0.0, 0.0, 26.39]], "elements": ["V", "V", "V", "V", "V", "V", "V", "V", "V", "V", "N", "N", "N", "N", "N", "N", "N", "N", "N", "N", "V", "V", "V", "V", "V", "V", "V", "V", "V", "V", "N", "N", "N", "N", "N", "N", "N", "N", "N", "N", "V", "V", "V", "V", "V", "V", "V", "V", "V", "V", "N", "N", "N", "N", "N", "N", "N", "N", "N", "N", "V", "V", "V", "V", "V", "V", "V", "V", "V", "V", "N", "N", "N", "N", "N", "N", "N", "N", "N", "N", "W", "W", "W", "W", "W", "W", "W", "W", "W", "W", "W", "W", "W", "W", "W", "W", "W", "W", "W", "W", "W", "W", "W", "W", "W", "W", "W", "W", "W", "W", "W", "W", "W", "W", "W", "W", "W", "W", "W", "W", "W", "W", "W", "W", "W", "W", "W", "W"], "positions_angstrom": [[-10.115, 1.445, 5.735], [-7.221, -1.449, 5.735], [-7.221, 1.445, 5.735], [-7.221, 4.339, 5.735], [-4.327, -1.449, 5.735], [-4.327, 1.445, 5.735], [-13.009, -1.449, 5.735], [-10.115, -4.343, 5.735], [-10.115, -1.449, 5.735], [-7.221, -4.343, 5.735], [-5.777, -2.895, 5.5], [-8.671, -0.001, 5.5], [-8.671, 2.893, 5.5], [-2.883, -0.001, 5.5], [-5.777, -0.001, 5.5], [-5.777, 2.893, 5.5], [-14.459, -0.001, 5.5], [-11.565, -2.895, 5.5], [-11.565, -0.001, 5.5], [-8.671, -2.895, 5.5], [-11.576, 0.0, 7.63], [-8.682, -2.894, 7.63], [-8.682, 0.0, 7.63], [-8.682, 2.894, 7.63], [-5.788, -2.894, 7.63], [-5.788, 0.0, 7.63], [-5.788, 2.894, 7.63], [-2.894, 0.0, 7.63], [-2.894, 2.894, 7.63], [0.0, 0.0, 7.63], [-10.129, 1.447, 7.63], [-7.235, -1.447, 7.63], [-7.235, 1.447, 7.63], [-7.235, 4.341, 7.63], [-4.341, -1.447, 7.63], [-4.341, 1.447, 7.63], [-4.341, 4.341, 7.63], [-1.447, 1.447, 7.63], [-10.129, -1.447, 7.63], [-7.235, -4.341, 7.63], [-10.086, 1.504, 9.803], [-7.186, -1.42, 9.856], [-7.238, 1.401, 9.798], [-7.22, 4.472, 9.684], [-4.382, -1.501, 9.864], [-4.316, 1.503, 9.963], [-4.18, 4.267, 9.639], [-1.375, 1.343, 10.031], [-10.271, -1.481, 9.66], [-7.363, -4.362, 9.968], [-5.85, -2.941, 9.714], [-8.706, -0.039, 9.657], [-8.643, 2.93, 9.654], [-2.921, 0.016, 9.754], [-5.732, 0.029, 9.726], [-5.769, 2.893, 9.649], [0.066, -0.034, 9.67], [-2.837, 2.759, 9.712], [-11.589, 0.066, 9.665], [-8.699, -2.901, 9.739], [-11.628, -0.126, 11.678], [-8.625, -2.754, 11.803], [-8.61, 0.028, 11.659], [-8.736, 2.911, 11.661], [-5.567, -2.866, 11.687], [-6.037, -0.042, 11.71], [-5.662, 2.95, 11.673], [-2.938, -0.141, 11.818], [-11.552, -2.749, 11.742], [-8.856, -5.832, 11.707], [-10.143, 1.364, 11.837], [-7.207, -1.524, 12.091], [-7.214, 1.556, 11.833], [-7.258, 4.276, 11.596], [-4.386, -1.379, 12.105], [-4.329, 1.491, 11.976], [-13.06, -1.414, 11.564], [-10.142, -4.32, 12.165], [-10.084, -1.397, 11.585], [-7.264, -4.433, 11.933], [-7.14, 1.708, 13.908], [-9.036, 3.691, 14.152], [-10.219, 1.236, 13.907], [-11.475, -1.198, 14.187], [-10.884, 5.552, 14.16], [-12.231, 3.202, 14.18], [-13.283, 0.781, 13.97], [-14.563, -1.63, 14.17], [-14.101, 5.045, 14.153], [-15.427, 2.689, 14.13], [-16.401, 0.275, 14.127], [-18.538, 2.194, 14.015], [-5.551, 1.945, 16.308], [-7.458, 3.884, 16.314], [-8.675, 1.479, 16.297], [-9.888, -0.923, 16.323], [-9.392, 5.836, 16.341], [-10.597, 3.395, 16.319], [-11.799, 1.01, 16.309], [-13.022, -1.411, 16.314], [-12.538, 5.356, 16.317], [-13.744, 2.909, 16.334], [-14.926, 0.541, 16.342], [-16.894, 2.421, 16.347], [-7.107, 1.721, 18.57], [-9.037, 3.65, 18.57], [-10.242, 1.238, 18.57], [-11.448, -1.173, 18.57], [-10.966, 5.58, 18.57], [-12.172, 3.168, 18.57], [-13.378, 0.756, 18.57], [-14.584, -1.656, 18.57], [-14.101, 5.097, 18.57], [-15.307, 2.686, 18.57], [-16.513, 0.274, 18.57], [-18.442, 2.203, 18.57], [-5.54, 1.962, 20.805], [-7.469, 3.891, 20.805], [-8.675, 1.48, 20.805], [-9.881, -0.932, 20.805], [-9.398, 5.821, 20.805], [-10.604, 3.409, 20.805], [-11.81, 0.997, 20.805], [-13.016, -1.414, 20.805], [-12.534, 5.338, 20.805], [-13.739, 2.927, 20.805], [-14.945, 0.515, 20.805], [-16.875, 2.444, 20.805]]}, "notes_on_the_results": {"warnings": ["The ceramic's top, from which the height is taken, is at its highest N, and 0.26 Å above the bare face's. Of the atoms in its outer 1 Å, 4 of 10 N have risen by 0.12 to 0.26 Å, 4 of 10 V have risen by 0.10 to 0.19 Å and 3 of 10 N have sunk by 0.22 to 0.34 Å. The rest have kept their heights within 0.1 Å.", "The ceramic itself would cleave for less than the work of adhesion, at 2.65 J/m²."]}, "run_times": ["search of a film's placings with PET-MAD (128 atoms): 142 s on 16 vCPUs (AMD EPYC).", "r²SCAN+rVV10 relaxation of a slab, 5 runs (48 to 128 atoms): 19 to 834 s each on 16 vCPUs (AMD EPYC)."]}